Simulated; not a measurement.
{"material": "AlN with Mg on 16.7% of the cation sites and Hf on 16.7% of the cation sites, stress-free", "wanted": "its permittivity, stiffness and piezoelectric constants", "series": ["AlN with 8 Mg on cation sites and 8 X on cation sites, in a cell of 48 formula units, stress-free: the element X changes", "AlN with n Mg on cation sites and n Hf on cation sites, in a cell of 48 formula units, stress-free: the number n changes", "AlN with 8 X on cation sites and 8 Hf on cation sites, in a cell of 48 formula units, stress-free: the element X changes"], "method": "Plane-wave PAW DFT in our DFT code, at 0 K, in a neutral periodic cell of 48 formula units, Al32Mg8Hf8N48, with a smooth cutoff centred at 570 eV (510 in HSE06). Structures were searched with the learned potential PET-MAD, and relaxed on the forces of r²SCAN+rVV10. The cations are in one fixed quasi-random arrangement. The cell's a and c are relaxed, and it keeps its hexagonal shape. Values in r²SCAN, PBEsol, LDA and HSE06 are each relaxed again in that functional, on its own lattice. Gaps are between the last filled and the first empty level on four k-points that include Γ, after a search for lower electronic states. Optical permittivities and Born charges are by perturbation theory, on k-points that our DFT code refines. The ions' harmonic response, the stiffness and the Berry phases are by finite differences on the k-point (¼, ¼, ¼), and in HSE06 on those four points.", "definitions": "Permittivities are relative and at fixed strain, stiffnesses are at fixed field, and piezoelectric constants are the proper ones. All are those of one domain, with no part from moving walls, hopping defects or a change of phase. Axis 3 is c, from a cation to the anion that it bonds along c, and the tensors are averaged about it. d33f = e33/C33 and e31f = e31 − e33·C13/C33 are a clamped film's, kt² = e33²/(e33² + ε₀·ε33·C33), and the sound speed is the longitudinal one at open circuit. The effective polar frequency is that at which one vibration with all the Born charges' strength would give the ions' part of the permittivity. The shifts are means along axis 3, for a field or a strain along it, and linearity is tested only there. Coordinations are Hoppe's effective ones.", "known_errors": ["Mean errors of r²SCAN+rVV10 against measurements at room temperature, with marks that were set beforehand: undoped wurtzites' stiffness, 5% on 15 values (mark 10%); undoped wurtzites' piezoelectric constants, 17% on 6 values (mark 20%); undoped wurtzites' static permittivity, 8% on 5 values (mark 15%); AlScN's stiffness, 5% on 14 values (mark 10%) and 8% on 6 changes with doping (mark 50%); AlScN's piezoelectric constants e, 10% on 11 values (mark 20%) and 22% on 2 changes with doping (mark 50%); AlScN's piezoelectric constants d, 13% on 7 values (mark 30%); d33 in wurtzite alloys other than AlScN, 57% on 4 values (mark 30%), which misses; their gain in d33, 37% on 6 changes with doping (mark 50%); AlN alloys' coupling, 36% on 7 values (mark 30%) and 65% on 2 changes with doping (mark 50%), which misses; AlN alloys' sound speed, 6% on 5 values (mark 7%) and 20% on 3 changes with doping (mark 50%); AlN alloys' static permittivity, 19% on 8 values (mark 20%); wurtzites' optical permittivity, 12% on 11 values (mark 10%) and 37% on 5 changes with doping (mark 50%), which misses.", "For AlN and its alloys alone, the sizes were off by these amounts: static permittivity −35 to +15% (9 values); constants e −13 to +24% (14 values); constants d −22 to +28% (9 values); coupling −4 to +94% (7 values); stiffness −16 to +14% (19 values); optical permittivity −6 to −3% (3 values).", "Most alloys' measured values are films' or resonators', and laboratories differ by up to about half, so that error may not all be the method's. Strained films, GaN's piezoelectric constants and hosts other than AlN, GaN and ZnO weren't checked against measurements.", "Against denser k-meshes, in three alloys, the semilocal permittivities, stiffnesses and e33 moved by 0.2% at most, and the shears' e by under 2%.", "In 8 polar cells VASP, along our DFT code's patterns of shifts, differed on average by 12.6% in the ions' part of ε33, 1.2% in e33 and 0.3% in C33.", "In 12 nitride alloys, the standard deviation between two or three quasi-random arrangements was 0 to 8% in e33, 1 to 12% in d33f and 0 to 5% in ε33."], "phases": {"wurtzite": {"static_permittivity_33": {"r²SCAN+rVV10": 11.94, "r²SCAN": 11.89, "PBEsol": 12.79, "LDA": 12.61, "HSE06": 12.02}, "static_permittivity_11": {"r²SCAN+rVV10": 8.9, "r²SCAN": 8.92, "PBEsol": 9.48, "LDA": 9.29, "HSE06": 8.83}, "optical_permittivity_33": {"r²SCAN+rVV10": 5.01, "r²SCAN": 4.99, "PBEsol": 5.51, "LDA": 5.44, "HSE06": 4.83}, "optical_permittivity_11": {"r²SCAN+rVV10": 4.76, "r²SCAN": 4.74, "PBEsol": 5.2, "LDA": 5.14, "HSE06": 4.6}, "e33_C_per_m2": {"r²SCAN+rVV10": 2.37, "r²SCAN": 2.27, "PBEsol": 2.45, "LDA": 2.58, "HSE06": 2.39}, "e31_C_per_m2": {"r²SCAN+rVV10": -0.68, "r²SCAN": -0.65, "PBEsol": -0.7, "LDA": -0.73, "HSE06": -0.67}, "e15_C_per_m2": {"r²SCAN+rVV10": -0.28, "r²SCAN": -0.27, "PBEsol": -0.3, "LDA": -0.32, "HSE06": -0.28}, "d33_pm_per_V": {"r²SCAN+rVV10": 16.5, "r²SCAN": 15.4, "PBEsol": 20.0, "LDA": 20.8, "HSE06": 17.0}, "d31_pm_per_V": {"r²SCAN+rVV10": -6.0, "r²SCAN": -5.5, "PBEsol": -7.2, "LDA": -7.5, "HSE06": -6.1}, "d15_pm_per_V": {"r²SCAN+rVV10": -2.8, "r²SCAN": -2.7, "PBEsol": -3.3, "LDA": -3.3, "HSE06": -2.8}, "d33f_pm_per_V": {"r²SCAN+rVV10": 10.22, "r²SCAN": 9.74, "PBEsol": 11.72, "LDA": 11.94, "HSE06": 10.52}, "e31f_C_per_m2": {"r²SCAN+rVV10": -1.93, "r²SCAN": -1.81, "PBEsol": -2.1, "LDA": -2.25, "HSE06": -1.95}, "thickness_coupling_kt2_percent": {"r²SCAN+rVV10": 18.6, "r²SCAN": 17.4, "PBEsol": 20.2, "LDA": 21.6, "HSE06": 19.1}, "C33_GPa": {"r²SCAN+rVV10": 232, "r²SCAN": 234, "PBEsol": 209, "LDA": 216, "HSE06": 228}, "C11_GPa": {"r²SCAN+rVV10": 313, "r²SCAN": 312, "PBEsol": 292, "LDA": 306, "HSE06": 312}, "C12_GPa": {"r²SCAN+rVV10": 140, "r²SCAN": 137, "PBEsol": 136, "LDA": 144, "HSE06": 139}, "C13_GPa": {"r²SCAN+rVV10": 122, "r²SCAN": 119, "PBEsol": 120, "LDA": 127, "HSE06": 122}, "C44_GPa": {"r²SCAN+rVV10": 101, "r²SCAN": 101, "PBEsol": 92, "LDA": 96, "HSE06": 102}, "sound_speed_along_c_km_per_s": {"r²SCAN+rVV10": 7.71, "r²SCAN": 7.7, "PBEsol": 7.42, "LDA": 7.51, "HSE06": 7.68}, "gap_eV": {"r²SCAN+rVV10": 2.66, "r²SCAN": 2.68, "PBEsol": 2.26, "LDA": 2.22, "HSE06": 3.51}, "lattice_constants_A": {"r²SCAN+rVV10": [3.236, 5.032], "r²SCAN": [3.239, 5.046], "PBEsol": [3.244, 5.033], "LDA": [3.219, 4.985], "HSE06": [3.24, 5.029]}, "what_explains_them_in_r²SCAN+rVV10": {"c_over_a": 1.555, "mean_u": 0.3898, "least_and_most_buckling_of_a_column_A": [0.35, 0.66], "volume_per_cation_site_A3": 22.82, "density_g_per_cm3": 4.789, "by_element": {"Al": {"coordination": 3.9, "bond_A": 1.902, "bader_charge_e": 2.49, "born_charge_11_33_e": [2.61, 2.74], "shift_against_N_pm_per_MV_per_cm": 0.25, "shift_against_N_pm_per_percent_of_strain": 0.97}, "Mg": {"coordination": 3.9, "bond_A": 2.06, "bader_charge_e": 1.69, "born_charge_11_33_e": [1.84, 2.02], "shift_against_N_pm_per_MV_per_cm": 0.32, "shift_against_N_pm_per_percent_of_strain": 1.56}, "Hf": {"coordination": 4.0, "bond_A": 2.042, "bader_charge_e": 2.32, "born_charge_11_33_e": [3.54, 4.0], "shift_against_N_pm_per_MV_per_cm": 0.45, "shift_against_N_pm_per_percent_of_strain": 2.52}, "N": {"coordination": 3.8, "bond_A": 1.94, "bader_charge_e": -2.33, "born_charge_11_33_e": [-2.63, -2.83]}}, "largest_shear_stress_that_the_held_shape_leaves_GPa": 0.7, "effective_polar_frequency_11_33_per_cm": [610, 504], "ions'_part_of_the_permittivity_33": {"linear": 6.92, "between fields of ±1 MV/cm": 6.91}, "with_the_ions_clamped": {"e33_C_per_m2": -0.45, "C33_GPa": 397}, "ions'_part_of_e33_C_per_m2": {"linear": 2.81, "between strains of ±0.5%": 2.82}}}}, "changes": {"from": "AlN, stress-free", "the wurtzite phase's static permittivity along c": {"r²SCAN+rVV10": 2.79, "r²SCAN": 2.72, "PBEsol": 3.0, "LDA": 3.08, "HSE06": 2.87, "methods_agree_on_the_sign": "yes"}, "the wurtzite phase's e33, in C/m²": {"r²SCAN+rVV10": 0.86, "r²SCAN": 0.81, "PBEsol": 0.86, "LDA": 0.94, "HSE06": 0.86, "methods_agree_on_the_sign": "yes"}, "the wurtzite phase's d33 with its plane clamped, in pm/V": {"r²SCAN+rVV10": 6.3, "r²SCAN": 5.93, "PBEsol": 7.24, "LDA": 7.51, "HSE06": 6.5, "methods_agree_on_the_sign": "yes"}, "the wurtzite phase's thickness coupling kt², in %": {"r²SCAN+rVV10": 11.8, "r²SCAN": 11.0, "PBEsol": 12.6, "LDA": 13.7, "HSE06": 12.0, "methods_agree_on_the_sign": "yes"}, "the wurtzite phase's C33, in GPa": {"r²SCAN+rVV10": -152, "r²SCAN": -150, "PBEsol": -145, "LDA": -155, "HSE06": -153, "methods_agree_on_the_sign": "yes"}}, "r²SCAN+rVV10_structure_of_the_wurtzite_phase": {"cell_A": [[9.708, 0.0, 0.0], [0.0, 11.209, 0.0], [0.0, 0.0, 10.064]], "fractional_positions": {"Al": "0.9939 0.0088 0.9986; 0.1667 0.2414 0.0019; 0.0024 0.1607 0.2505; 0.9936 0.0061 0.5028; 0.1600 0.2493 0.5036; 0.9987 0.1692 0.7501; 0.1673 0.4092 0.7482; 0.9955 0.6736 0.2582; 0.1616 0.9299 0.2521; 0.9953 0.4964 0.5153; 0.9884 0.6683 0.7474; 0.1649 0.9312 0.7518; 0.3293 0.1661 0.2569; 0.5044 0.4041 0.2542; 0.5064 0.2447 0.5074; 0.3375 0.4935 0.0056; 0.5057 0.7533 0.9917; 0.5046 0.9273 0.2575; 0.5123 0.7572 0.5090; 0.4996 0.9143 0.7492; 0.8323 0.2398 0.9947; 0.6676 0.1573 0.2561; 0.6698 0.9975 0.5027; 0.8328 0.2435 0.5066; 0.6697 0.1612 0.7449; 0.8266 0.4107 0.7480; 0.6593 0.4995 0.9919; 0.8347 0.9244 0.2551; 0.6726 0.5001 0.5117; 0.8302 0.7559 0.5064; 0.6701 0.6684 0.7538; 0.8358 0.9225 0.7522", "Mg": "0.1653 0.4066 0.2482; 0.3388 0.0005 0.0006; 0.3383 0.0050 0.4932; 0.3318 0.1609 0.7393; 0.5034 0.4148 0.7447; 0.3418 0.6660 0.7580; 0.6689 0.9942 0.9959; 0.8263 0.7616 0.9948", "Hf": "0.9978 0.4952 0.9850; 0.1573 0.7618 0.9839; 0.1655 0.7586 0.5109; 0.5015 0.2475 0.9915; 0.3340 0.6710 0.2288; 0.3333 0.4926 0.4939; 0.8354 0.4088 0.2509; 0.6708 0.6694 0.2442", "N": "0.9970 0.0023 0.1915; 0.1628 0.2352 0.1895; 0.9955 0.1678 0.4402; 0.1486 0.4154 0.4510; 0.9989 0.0066 0.6895; 0.1509 0.2539 0.6889; 0.9993 0.1730 0.9409; 0.1790 0.4099 0.9442; 0.9960 0.5142 0.1895; 0.1510 0.7607 0.1968; 0.9920 0.6613 0.4504; 0.1478 0.9224 0.4382; 0.9962 0.4986 0.7082; 0.1531 0.7568 0.7148; 0.9909 0.6650 0.9328; 0.1545 0.9332 0.9395; 0.3340 0.0001 0.2153; 0.5041 0.2434 0.2011; 0.3322 0.1892 0.4437; 0.5202 0.4114 0.4432; 0.3327 0.9820 0.6934; 0.5146 0.2424 0.6907; 0.3257 0.1723 0.9451; 0.4975 0.4250 0.9498; 0.3471 0.4911 0.2013; 0.5056 0.7660 0.1860; 0.3446 0.6750 0.4394; 0.5174 0.9099 0.4415; 0.3201 0.4958 0.6894; 0.5149 0.7498 0.6917; 0.3368 0.6616 0.9779; 0.5001 0.9041 0.9339; 0.6695 0.9995 0.2042; 0.8334 0.2366 0.1881; 0.6712 0.1643 0.4443; 0.8341 0.4144 0.4543; 0.6700 0.9979 0.6909; 0.8339 0.2489 0.6929; 0.6771 0.1671 0.9322; 0.8179 0.4068 0.9442; 0.6606 0.4906 0.1871; 0.8425 0.7596 0.2047; 0.6710 0.6639 0.4478; 0.8360 0.9173 0.4463; 0.6810 0.5079 0.6947; 0.8323 0.7537 0.6941; 0.6588 0.6595 0.9471; 0.8480 0.9263 0.9340"}}, "run_times": ["one phase's search with PET-MAD, and its r²SCAN+rVV10 relaxations in our DFT code, 2 runs (96 atoms): 214 to 272 s each on 8 vCPUs (AMD EPYC).", "r²SCAN+rVV10 relaxations and responses to fields and strains, for 1 phase, in our DFT code (96 atoms): 663 s on 16 vCPUs (AMD EPYC).", "the phases relaxed again in r²SCAN, in our DFT code, with steps from PET-MAD (96 atoms): 65 s on 8 vCPUs (AMD EPYC).", "r²SCAN relaxations and responses to fields and strains, for 1 phase, in our DFT code (96 atoms): 437 s on 16 vCPUs (AMD EPYC).", "the phases relaxed again in PBEsol, in our DFT code, with steps from PET-MAD (96 atoms): 56 s on 8 vCPUs (AMD EPYC).", "PBEsol relaxations and responses to fields and strains, for 1 phase, in our DFT code (96 atoms): 345 s on 16 vCPUs (AMD EPYC).", "the phases relaxed again in LDA, in our DFT code, with steps from PET-MAD (96 atoms): 60 s on 8 vCPUs (AMD EPYC).", "LDA relaxations and responses to fields and strains, for 1 phase, in our DFT code (96 atoms): 346 s on 16 vCPUs (AMD EPYC).", "HSE06 relaxations and responses to fields and strains, for 1 phase, in our DFT code (96 atoms): 172 s on one H100."]}